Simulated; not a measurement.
{"subject": "A step of wet etching: the Sc–O bond of ScCl₂(H₂O)–OSc(OH)₂(H₂O), attacked in water by OH⁻, with 3 further water molecules", "context": "The cluster is a free molecule that stands for one site of Sc₂O₃, with no lattice to hold it. A metal starts with at most four neighbours here, fewer than it has in many solids, and so may react far more easily than its film. Its levels include its uptake of water, which is taken to be fast, so they aren't like for like with a nonmetal's. It can take up only the case's own few waters, which it shares with any second metal, so it may still have too few. The etchant is met in TMAH, KOH and ammonia baths. Clusters and etchants are crossed systematically, so this needn't be a workable etch, and one step's rate isn't a film's etch rate.", "cluster_smiles": "[OH][Sc]([OH])(<-[OH2])[O:2][Sc:1](<-[OH2])([Cl])[Cl]", "etchant_smiles": "[OH-:3]", "numbered_atoms": "1 is the centre, 2 leaves it, and 3 or an atom like it attacks. Protons on N, O, S and halogens are free to move, so the names are of the starting forms.", "total_charge": -1, "method": {"search": "A learned potential (OrbMol-v2), with a correction for the solvent that we fitted to DFT, searched at random for the complexes, intermediates and saddles, with protons passing directly or by way of the other molecules. It kept only paths on which the named etchant breaks the named bond, though a water may bind the centre too, and which leave the cluster's other bonds whole. So an attack by another of the molecules, on another bond or on a capping group may be faster. It also left out structures with a further bridge to a metal, which can be much lower. Most of that search ran on a quicker network that we taught to copy the potential, which then refined the lowest. A second search tried more of the waters on each metal, and other ways of sharing them and their protons, at the minima and saddles of the likelier paths, and a third did so again at those that then seemed to decide the barrier. DFT converged those that seemed clearly lower, and ωB97M-V chose among them. B3LYP-D4 binds each of a metal's ligands about 10 kJ/mol more weakly than ωB97M-V. That, and its liking for H₃O⁺, were then allowed for in choosing those forms, the paths and the side wells. All structures are closed shells, so no path by way of radicals, or of the solid's own electrons and holes, was searched.", "structures_and_vibrations": "B3LYP-D4 in PySCF, in a C-PCM continuum of water with SMD's radii (but at least 2 Å for metals), then converged the lowest candidates, followed each saddle downhill to both its ends by relaxations in short steps, and gave the vibrations, by differences of its forces. Its basis is def2-SVP on H to F, and def2-TZVP on heavier atoms without the main groups' f functions, with diffuse functions on N, chalcogens and halogens. Every structure, vibration and energy here is from DFT or beyond. ", "energies": "Final energies are single points by PySCF, in the def2-TZVPD basis with density fitting, in SMD's continuum of water at 25 °C, with SMD18's radii for Br and I and at least 2 Å for each metal. Elements past Kr have def2's scalar-relativistic core potentials, and there is no other relativity, no spin–orbit coupling and no counterpoise correction. The second continuum is C-PCM, with 1.2 times the van der Waals radii (1.32 Å for H, and at least 2.4 Å for metals) and no surface tensions. The values in a vacuum are on the same structures. There most ions with two or more negative charges don't bind their last electrons, which only the basis holds in. CCSD(T) is a composite estimate of its basis limit in a vacuum, with ωB97M-V's solvation energy added: Hartree–Fock in quadruple zeta, MP2's correlation extrapolated from triple and quadruple zeta (both by PySCF), and Psi4's DLPNO-CCSD(T) less its local MP2 in triple zeta, with its normal cut-offs, but for a tight one on pairs and looser ones on triples. The bases are jun-cc-pV(n+d)Z for H, B to F and Al to Cl, cc-pwCVnZ for the d block, and aug-cc-pwCVnZ less its highest diffuse shell for the heavier p block, with core potentials from Cu on. The d block's outer cores and the heavier p block's d shells are correlated, and other cores are frozen. On 14 small reactions of ours, the local approximation was 0.014 eV (0.6% of their mean size) from canonical CCSD(T) on average, and at most 0.04 eV (3%), and bound every complex a little too weakly.", "charges_and_bond_orders": "Charges, Wiberg's bond orders (both in intrinsic atomic orbitals) and frontier levels are ωB97M-V's in SMD. Atoms are numbered by their lines in that point's own structure, and angles are in degrees.", "free_energies": "A free energy adds to each method's energy the zero-point and thermal terms of a rigid rotor and harmonic oscillator, with Grimme's free-rotor entropy for soft modes, at 1 mol/L. Each state is the lowest arrangement that was found for it, with no symmetry number or entropy of conformers, so values are for one bond. Changes of conformer and of hydrogen bonds, the moves of protons away from an intermediate's centre or within the reactants' and products' complexes, and a metal's uptake of water are all taken to be fast.", "barriers_and_rates": "The barrier is the largest rise in free energy along the path, from the separate reactants, their complex, or any intermediate that is reached before that rise's top. B3LYP-D4, with estimated thermal terms, judges which minima off the path are so reached. But where such a minimum seemed deep enough to raise the barrier, and its way in lay within about 30 kJ/mol of that top, ωB97M-V at 25 °C settles it for all methods. Every method's barrier is along the path that is lowest by ωB97M-V, which needn't be its own lowest. Rates are Eyring's, with no tunnelling or recrossing. The continuum is that of pure water at 25 °C at every temperature, which is a rough stand-in for a hot or concentrated bath, and its own entropy is counted in the energy. Bringing molecules together costs a gas's entropy here, so a barrier from the separate reactants probably grows too fast with temperature, by roughly 15 kJ/mol in 100 K, and these rates give no reliable activation energy."}, "known_errors": "These calculations missed their check against measurements, in every method. On 31 measured rates of molecules in water, ωB97M-V's barriers are 13 kJ/mol (17%) off on average, which is over a hundredfold in rate. It orders 49 of 53 clearly different pairs of molecules' rates rightly, but its differences are about as far off as the measured ones are large. Against 19 etch rates of Si, Ge and their compounds, each taken as one site's barrier, it's 27 kJ/mol (30%) off, and orders only 16 of 21 clear pairs rightly, so it doesn't predict selectivities. Its 22 activation energies are 30 kJ/mol (51%) too low on average. No molecule tested an oxidation, fluoride's attack on Si, or any bond of Si or Ge but Si–O, and nothing tested HfO₂, ZrO₂, a low-k film or any III–V compound but AlN. For metals, ωB97M-V's barriers are 15 kJ/mol (29%) too low on average for eight exchanges on dissolved Al and Ga. Against nine etch rates of metals' oxides they are 44 (54%) too low, and order only 8 of 14 clear pairs rightly. Water's own path also runs in such a bath, so a barrier above water's doesn't mean that this etchant slows the step. In our own tests, three new searches in place of the one, with an earlier and less thorough way of following them up, moved 102 barriers by 4 kJ/mol (6%) on average, 13 of them by over 10, and by at most 26. Converging and vibrating the structures again in a triple-zeta basis on every atom moved 21 smaller cases' barriers by 1.2 kJ/mol (1.4%) on average, and by at most 4. The forces leave out the grid's response. Adding it, on a finer grid, moved 34 structures' free energies by 0.3 kJ/mol on average (0.4% of a typical barrier), and by at most 3.", "separate_reactants": {"about": "The zero of every level is the cluster alone at 1 mol/L, and the etchant together with its waters at 1 mol/L, each in the continuum. The cluster's form has OH(Sc) and OH(Sc)(Sc) in place of the named form's O(Sc)(Sc) and OH₂(Sc), since none was found that is clearly lower by ωB97M-V. Its metal has taken up no more water there, so the other levels include any that it then binds.", "cluster": {"centre": "Sc6", "centre's_charge": 1.25, "centre's_neighbours": [{"atoms": "Sc6–O5", "group": "OH(Sc), which leaves", "length_ang": 2.02, "bond_order": 0.55, "charge": -0.83, "hydrogen_bonds_accepted": 0}, {"atoms": "Sc6–O7", "group": "OH", "length_ang": 1.941, "bond_order": 0.75, "charge": -0.84, "hydrogen_bonds_accepted": 1, "angle_from_the_leaving_atom": 102}, {"atoms": "Sc6–Cl8", "group": "Cl", "length_ang": 2.382, "bond_order": 0.82, "charge": -0.51, "hydrogen_bonds_accepted": 0, "angle_from_the_leaving_atom": 112}, {"atoms": "Sc6–Cl9", "group": "Cl", "length_ang": 2.386, "bond_order": 0.81, "charge": -0.51, "hydrogen_bonds_accepted": 0, "angle_from_the_leaving_atom": 110}], "highest_filled_eV": -10.514, "lowest_empty_eV": 0.409}, "etchant_with_its_waters": {"molecules": "OH⁻ + 3 H₂O", "highest_filled_eV": -9.85}}, "mechanism": "hydrolysis, in which the metal's uptake of water isn't counted as a step of its own", "lowest_path_found": [{"point": "the reactants' complex", "molecules": "Sc₂H₁₃O₉Cl₂⁻", "free_energy_at_25_C_kJ_per_mol": {"ωB97M-V": -141.5, "PBE0-D3(BJ)": -106.1, "r²SCAN-D4": -126.2, "LC-ωPBE-D3(BJ)": -122.6, "ωB97M-V in C-PCM": -192.4}, "energy_without_thermal_terms_by_ωB97M-V_kJ_per_mol": -218.9, "centre": "Sc6", "centre's_charge": 1.15, "centre's_neighbours": [{"atoms": "Sc6–O5", "group": "OH(Sc), which leaves", "length_ang": 2.111, "bond_order": 0.44, "charge": -0.84, "hydrogen_bonds_accepted": 0}, {"atoms": "Sc6–Cl8", "group": "Cl", "length_ang": 2.534, "bond_order": 0.61, "charge": -0.62, "hydrogen_bonds_accepted": 0, "angle_from_the_leaving_atom": 177}, {"atoms": "Sc6–Cl9", "group": "Cl", "length_ang": 2.573, "bond_order": 0.56, "charge": -0.64, "hydrogen_bonds_accepted": 0, "angle_from_the_leaving_atom": 86}, {"atoms": "Sc6–O10", "group": "OH₂", "length_ang": 2.311, "bond_order": 0.26, "charge": -0.71, "hydrogen_bonds_accepted": 0, "angle_from_the_leaving_atom": 88}, {"atoms": "Sc6–O11", "group": "OH", "length_ang": 2.026, "bond_order": 0.61, "charge": -0.88, "hydrogen_bonds_accepted": 1, "angle_from_the_leaving_atom": 91}, {"atoms": "Sc6–O13", "group": "OH", "length_ang": 2.047, "bond_order": 0.55, "charge": -0.9, "hydrogen_bonds_accepted": 1, "angle_from_the_leaving_atom": 87}], "imaginary_modes_counted_as_real_per_cm": ["64i"]}, {"point": "saddle 1", "what": "Between the two ends of its descents, Sc6–O5 breaks.", "unstable_mode_per_cm": "82i", "that_mode_mostly_changes": ["O5–Sc6"], "free_energy_at_25_C_kJ_per_mol": {"ωB97M-V": -87.3, "PBE0-D3(BJ)": -62.7, "r²SCAN-D4": -82.5, "LC-ωPBE-D3(BJ)": -72.5, "ωB97M-V in C-PCM": -134.1}, "energy_without_thermal_terms_by_ωB97M-V_kJ_per_mol": -168.1, "centre": "Sc6", "centre's_charge": 1.19, "centre's_neighbours": [{"atoms": "Sc6–O5", "group": "OH(Sc), which leaves", "length_ang": 3.122, "bond_order": 0.06, "charge": -0.85, "hydrogen_bonds_accepted": 1}, {"atoms": "Sc6–O7", "group": "OH", "length_ang": 2.0, "bond_order": 0.64, "charge": -0.88, "hydrogen_bonds_accepted": 1, "angle_from_the_leaving_atom": 85}, {"atoms": "Sc6–Cl8", "group": "Cl", "length_ang": 2.533, "bond_order": 0.6, "charge": -0.62, "hydrogen_bonds_accepted": 0, "angle_from_the_leaving_atom": 78}, {"atoms": "Sc6–Cl9", "group": "Cl", "length_ang": 2.423, "bond_order": 0.79, "charge": -0.53, "hydrogen_bonds_accepted": 0, "angle_from_the_leaving_atom": 166}, {"atoms": "Sc6–O10", "group": "OH", "length_ang": 2.023, "bond_order": 0.59, "charge": -0.88, "hydrogen_bonds_accepted": 1, "angle_from_the_leaving_atom": 85}, {"atoms": "Sc6–O11", "group": "OH₂", "length_ang": 2.201, "bond_order": 0.32, "charge": -0.77, "hydrogen_bonds_accepted": 0, "angle_from_the_leaving_atom": 52}], "other_imaginary_modes_counted_as_real_per_cm": ["49i"]}, {"point": "the products' complex", "molecules": "ScH₇O₄Cl₂ + ScH₆O₅⁻", "free_energy_at_25_C_kJ_per_mol": {"ωB97M-V": -102.7, "PBE0-D3(BJ)": -78.7, "r²SCAN-D4": -95.9, "LC-ωPBE-D3(BJ)": -88.8, "ωB97M-V in C-PCM": -153.2}, "energy_without_thermal_terms_by_ωB97M-V_kJ_per_mol": -182.7, "centre": "Sc6", "centre's_charge": 1.14, "centre's_neighbours": [{"atoms": "Sc6–O5", "group": "OH(Sc), which leaves", "length_ang": 4.237, "bond_order": 0, "charge": -0.9, "hydrogen_bonds_accepted": 1}, {"atoms": "Sc6–O7", "group": "OH₂", "length_ang": 2.191, "bond_order": 0.34, "charge": -0.74, "hydrogen_bonds_accepted": 0}, {"atoms": "Sc6–Cl8", "group": "Cl", "length_ang": 2.497, "bond_order": 0.66, "charge": -0.6, "hydrogen_bonds_accepted": 0}, {"atoms": "Sc6–Cl9", "group": "Cl", "length_ang": 2.506, "bond_order": 0.64, "charge": -0.6, "hydrogen_bonds_accepted": 0}, {"atoms": "Sc6–O10", "group": "OH", "length_ang": 1.978, "bond_order": 0.75, "charge": -0.93, "hydrogen_bonds_accepted": 0}, {"atoms": "Sc6–O11", "group": "OH₂", "length_ang": 2.217, "bond_order": 0.33, "charge": -0.75, "hydrogen_bonds_accepted": 0}, {"atoms": "Sc6–O12", "group": "OH₂", "length_ang": 2.173, "bond_order": 0.35, "charge": -0.73, "hydrogen_bonds_accepted": 0}]}], "barrier": {"at_25_C_kJ_per_mol": {"ωB97M-V": 54.2, "PBE0-D3(BJ)": 43.4, "r²SCAN-D4": 43.7, "LC-ωPBE-D3(BJ)": 50.2, "ωB97M-V in C-PCM": 58.3}, "range_over_the_methods_kJ_per_mol": 14.9, "that_range_as_percent_of_ωB97M-V's_barrier": 27, "by_ωB97M-V_it_runs": "from the reactants' complex to saddle 1", "its_parts_by_ωB97M-V_kJ_per_mol": {"energy_in_a_vacuum": 17.7, "the_continuum": 33.1, "zero_point_energy": -0.6, "thermal_enthalpy": -3.8, "minus_T_times_entropy": 7.8}, "the_same_rise_by_the_structures'_B3LYP-D4_kJ_per_mol": 46.3}, "rates": [{"celsius": 25, "barrier_by_ωB97M-V_kJ_per_mol": 54.2, "log10_of_the_rate_per_second_with_1_mol_per_L_of_etchant": {"ωB97M-V": 3.3, "PBE0-D3(BJ)": 5.2, "r²SCAN-D4": 5.1, "LC-ωPBE-D3(BJ)": 4.0, "ωB97M-V in C-PCM": 2.6}}, {"celsius": 80, "barrier_by_ωB97M-V_kJ_per_mol": 55.8, "log10_of_the_rate_per_second_with_1_mol_per_L_of_etchant": {"ωB97M-V": 4.6, "PBE0-D3(BJ)": 6.2, "r²SCAN-D4": 6.2, "LC-ωPBE-D3(BJ)": 5.2, "ωB97M-V in C-PCM": 4.0}}], "net_reaction": {"about": "That bond's reaction with the neutral reagent, between separate molecules in the continuum with no explicit water, each at 1 mol/L but for water, which is pure. The form of [OH][Sc]([OH])(<-[OH2])[O][Sc](<-[OH2])([Cl])[Cl] that is used has OH(Sc) and OH(Sc)(Sc) in place of the named form's O(Sc)(Sc) and OH₂(Sc), since none was found that is clearly lower by ωB97M-V. Against eight measured equilibria, ωB97M-V's net reactions are 28 kJ/mol (109%) too favourable for the four in which HF replaces a borate's OH, and 6 (47%) off on average for the rest.", "smiles": "O + [OH][Sc]([OH])(<-[OH2])[O][Sc](<-[OH2])([Cl])[Cl] >> [OH][Sc](<-[OH2])([Cl])[Cl] + [OH][Sc]([OH])([OH])<-[OH2]", "free_energy_at_25_C_kJ_per_mol": {"ωB97M-V": 34.6, "PBE0-D3(BJ)": 41.3, "r²SCAN-D4": 37.8, "LC-ωPBE-D3(BJ)": 38.9, "CCSD(T)": 37.1, "ωB97M-V in C-PCM": 33.8}, "energy_without_thermal_terms_by_ωB97M-V_kJ_per_mol": 70.3}, "starts_in_the_search": 11069, "series": ["MCl₂(H₂O)–OM(OH)₂(H₂O), in which what changes is the element M", "ScCl₂(H₂O)–OSc(OH)₂(H₂O) with each etchant"], "structures_ang": {"the separate cluster": ["O -2.314 0.552 -1.562", "Sc -1.443 -0.101 0.030", "O -0.440 1.505 1.011", "O -2.602 -1.043 1.239", "O 0.221 -1.228 -0.477", "Sc 2.144 -0.609 -0.476", "O 2.006 1.182 0.260", "Cl 3.075 -0.591 -2.668", "Cl 3.469 -2.011 0.927", "H -3.258 0.602 -1.764", "H 0.554 1.505 0.791", "H 0.056 -2.152 -0.730", "H -3.563 -1.149 1.247", "H -0.527 1.613 1.972", "H 2.623 1.925 0.199"], "the reactants' complex": ["O -0.660 1.569 -1.122", "Sc 1.216 1.170 0.040", "O 2.298 1.488 -1.608", "O 2.738 0.903 1.298", "O 0.694 -0.854 -0.156", "Sc -1.137 -1.893 0.014", "O -0.243 1.330 1.756", "Cl -3.325 -3.169 0.079", "Cl 0.217 -3.710 1.233", "O -0.486 -3.202 -1.775", "O -1.636 -0.808 1.652", "O 1.159 3.433 0.358", "O -1.852 -0.650 -1.447", "H -0.531 2.004 -1.977", "H 3.255 1.622 -1.569", "H 2.628 0.660 2.227", "H 1.414 -1.430 0.143", "H 0.867 3.751 1.228", "H -0.842 0.496 1.782", "H -2.813 -0.589 -1.539", "H -2.548 -0.774 1.971", "H -1.194 0.707 -1.306", "H 1.978 3.917 0.163", "H 0.158 1.403 2.635", "H -1.095 -3.253 -2.529", "H -0.260 -4.120 -1.552"], "saddle 1": ["O -2.803 -1.559 -0.297", "Sc -0.826 -1.311 -0.543", "O 1.404 -1.213 -0.306", "O -0.832 -0.589 1.586", "O -0.768 0.646 -1.151", "Sc 1.235 2.492 0.376", "O 2.587 1.099 -0.104", "Cl 1.325 3.417 -1.981", "Cl 2.352 4.334 1.485", "O 0.687 1.442 2.015", "O -0.941 2.754 0.167", "O -0.375 -3.311 0.529", "O -0.604 -2.251 -2.294", "H -3.307 -2.135 -0.886", "H 1.889 -0.326 -0.214", "H -0.247 0.226 1.782", "H -0.386 0.871 -2.011", "H -0.694 -3.370 1.443", "H 1.849 -1.840 0.282", "H -1.356 -2.619 -2.775", "H -1.050 1.895 -0.419", "H -1.218 3.499 -0.388", "H -0.716 -4.104 0.085", "H 3.086 1.245 -0.921", "H -1.701 -0.404 1.972", "H 1.411 1.113 2.568"], "the products' complex": ["O 1.898 2.715 2.373", "Sc 0.846 1.543 1.148", "O -1.023 0.895 1.619", "O 1.665 -0.263 1.599", "O 1.291 1.401 -0.831", "Sc -0.858 -2.234 -1.175", "O 0.742 -0.882 -1.816", "Cl 0.569 -4.014 -2.191", "Cl -2.376 -3.778 0.087", "O -1.997 -1.973 -2.771", "O 0.262 -2.214 0.738", "O -1.816 -0.439 -0.414", "O -0.086 3.573 0.553", "H 2.509 2.316 3.008", "H -1.708 1.522 1.889", "H 2.608 -0.433 1.472", "H 1.106 2.130 -1.439", "H -1.522 0.103 0.411", "H 1.586 -1.289 -2.062", "H -0.841 3.553 -0.056", "H -0.164 -2.619 1.507", "H 0.844 -1.439 1.085", "H -2.189 0.186 -1.053", "H 0.957 0.051 -1.430", "H -0.359 4.152 1.282", "H -1.946 -2.564 -3.534"]}, "run_times": ["search by a learned potential (OrbMol-v2) plus a model of solvation (26 atoms): 702 s on 32 vCPUs (AMD EPYC).", "convergence of saddles, with the descents to their ends, by B3LYP-D4 in C-PCM water, in PySCF, 2 runs (26 atoms): 636 to 968 s each on 16 vCPUs (AMD EPYC).", "relaxation of the lowest candidates by B3LYP-D4 in C-PCM water, in PySCF, 4 runs (26 atoms): 536 to 651 s each on 16 vCPUs (AMD EPYC, Intel Xeon).", "search by a learned potential (OrbMol-v2) plus a model of solvation, 7 runs (11 to 26 atoms): 83 to 1,158 s each on 16 vCPUs (AMD EPYC).", "vibrations by B3LYP-D4 in C-PCM water, in PySCF, 3 runs (26 atoms): 663 to 963 s each on 32 vCPUs (AMD EPYC, Intel Xeon).", "def2-TZVPD single points in PySCF, in four functionals in SMD water, and in ωB97M-V also in C-PCM and a vacuum, 6 runs (26 atoms): 799 to 977 s each on 8 vCPUs (AMD EPYC, Intel Xeon).", "relaxation of the lowest candidates by B3LYP-D4 in C-PCM water, in PySCF, 2 runs (15 atoms): 327 to 522 s each on 8 vCPUs (AMD EPYC, Intel Xeon).", "vibrations by B3LYP-D4 in C-PCM water, in PySCF, 2 runs (15 atoms): 356 to 399 s each on 16 vCPUs (Intel Xeon).", "def2-TZVPD single points in PySCF, in four functionals in SMD water, and in ωB97M-V also in C-PCM and a vacuum, 6 runs (3 to 15 atoms): 18 to 626 s each on 4 vCPUs (AMD EPYC, Intel Xeon).", "relaxation of the lowest candidates by B3LYP-D4 in C-PCM water, in PySCF, 4 runs (3 to 11 atoms): 17 to 205 s each on 4 vCPUs (AMD EPYC, Intel Xeon).", "vibrations by B3LYP-D4 in C-PCM water, in PySCF, 4 runs (3 to 11 atoms): 7 to 165 s each on 4 vCPUs (AMD EPYC, Intel Xeon).", "search by a learned potential (OrbMol-v2) plus a model of solvation, 3 runs (3 to 10 atoms): 10 to 258 s each on 4 vCPUs (AMD EPYC)."]}